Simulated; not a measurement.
{"formula": "K4UTa3O12", "space_group": "Im-3m", "property": "electric field gradients and quadrupole couplings", "method": {"name": "r²SCAN+U (U = 1 eV on uranium)", "program": "dft", "known_error": "In our tests on 74 crystals, none a known magnet or with a U, 83 quadrupole couplings lay typically 10% from the measured ones, but small ones can be far off, and in four salts with nearly degenerate d orbitals Fe's Mössbauer splittings were mostly 1.6 to 3 times too large."}, "notes": ["The gradients are for atoms at rest. Vzz is the tensor's principal value of largest size. A coupling is the size of eQVzz/h, for the isotope's tabulated quadrupole moment Q (Stone, IAEA, INDC(NDS)-0833, 2021). A site's number counts its element's sites in the structure's order.", "Spin–orbit coupling is left out, which can move the gradients at and beside U and Ta. In our tests it moved some heavy elements' by next to nothing, and Bi's in Bi₂Se₃ by over half.", "The gradients are those of the magnetic state, whose order, uneven filling of the orbitals or slight distortion can give a site a gradient or an asymmetry that the structure's symmetry forbids. Where it makes a site's atoms differ, the largest is given. An NQR line leaves out the hyperfine field of that order, which would split it.", "The remaining notes are on the crystal's structure and ground state.", "The ground state's moments on uranium are the spins alone, without the orbital moments that spin–orbit coupling brings. The real moments on uranium, and their order, may be quite different, or they may vanish.", "In our tests on UO₂, CeO₂ and CeF₃, the gap in r²SCAN+U was about 1 to 3 eV too narrow (against the measured gaps in Chen and Kaltsoyannis, J. Phys. Chem. C 126, 11426, 2022; Lukens et al., Chemical Science, 2023; and Itoh et al., Journal of Luminescence, 2009).", "With spin–orbit coupling a gap in r²SCAN+U is usually too narrow, so it needn't be nearer the real one than the gap without.", "r²SCAN+U can choose the wrong magnetic order, or give one to a crystal that really has none."], "caution": "The crystal's structure or ground state is in some doubt; see the notes after the results.", "values": {"sites": {"K": {"Vzz_1e21_V_per_m2": 1.08, "asymmetry": 0.0, "Vzz_axis": "along ⟨111⟩", "isotope": "39K", "quadrupole_coupling_size_MHz": 1.57, "highest_NQR_line_MHz": 0.784}, "U": {"Vzz_1e21_V_per_m2": null}, "Ta": {"Vzz_1e21_V_per_m2": -21.9, "asymmetry": 0.0, "isotope": "181Ta", "quadrupole_coupling_size_MHz": 1681, "highest_NQR_line_MHz": 360}, "O1": {"Vzz_1e21_V_per_m2": 3.46, "asymmetry": 0.0, "isotope": "17O", "quadrupole_coupling_size_MHz": 2.14, "highest_NQR_line_MHz": 0.643}, "O2": {"Vzz_1e21_V_per_m2": 0.96, "asymmetry": 0.0, "isotope": "17O", "quadrupole_coupling_size_MHz": 0.594, "highest_NQR_line_MHz": 0.178}}}, "structure": {"cell": {"a": 8.146}, "sites": [["K", "8c", 0.25, 0.25, 0.25], ["U", "2a", 0, 0, 0], ["Ta", "6b", 0, 0.5, 0.5], ["O", "12d", 0.25, 0, 0.5], ["O", "12e", 0.2605, 0, 0]], "relaxed_in": "r²SCAN+U (U = 1 eV on uranium)", "starting_structure": "a calculated one from the Alexandria database"}, "ground_state": {"method": "r²SCAN+U", "program": "dft", "energy_above_hull_meV_per_atom": 29, "magnetic_order": "antiferromagnetic"}, "notes_on_the_results": {"notes": ["In 10²¹ V/m², Vzz comes out as −0.06 (asymmetry 0.04) at U. That isn't given as a value, since the f shell may be partly filled, and this calculation can't be relied on for which of its orbitals are filled.", "Among the atoms of K, Vzz lies along 4 different directions.", "The remaining notes are on the crystal's structure and ground state.", "The spins lie 7.1 Å or more apart and hardly couple, so they would be paramagnetic at all but the lowest temperatures.", "The electrons with a U may settle in several states, and this is the lowest that a search found in this cell.", "The ground state's band edges weren't searched for again with spin–orbit coupling, so its gap with that may be too wide."]}, "run_times": {"this_property": ["r²SCAN+U single point with electric field gradients (40 atoms, 108 k-points, spin-polarised): 37 s on 16 vCPUs (Intel Xeon)."]}}